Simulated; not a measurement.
{"formula": "TeO2", "space_group": "P4_12_12", "property": "an insulator's quasiparticle gap, as photoemission measures it", "method": {"name": "G₀W₀, starting from the crystal as relaxed in r²SCAN", "program": "dft", "settings": {"start": "r²SCAN"}, "as_run": ["G₀W₀ from r²SCAN, by the DFT code, on the structure that r²SCAN relaxed in the DFT code, with the screening's full dependence on frequency and without spin–orbit coupling or phonons."], "by_quantity": ["band gap, least direct gap: G₀W₀ from r²SCAN"], "in_general": "One step of many-body perturbation theory corrects a starting functional's band edges for screened exchange and correlation. Excitons, phonons and spin–orbit coupling, which usually lower absorption edges, are left out. Started from r²SCAN it averaged 0.1 eV above 24 simple solids' measured gaps, and started from HSE06 0.3, scattering by 0.2. From r²SCAN, shallow filled d levels left gaps too narrow, by 1.4 eV in CuCl and 0.5 in ZnO, probably partly because our basis is incomplete. The DFT code calculates the quasiparticle levels. Our own scripts extrapolate them in plane waves and k-points, interpolate the corrections onto the crystal's denser bands, and for heavy atoms may estimate spin–orbit coupling from its effect in r²SCAN."}, "notes": ["G₀W₀ from r²SCAN, by the DFT code, on the structure that r²SCAN relaxed in the DFT code, with the screening's full dependence on frequency and without spin–orbit coupling or phonons."], "caution": "Some of these results are doubtful; see the notes after them.", "structure": {"cell": {"a": 4.845, "c": 7.704}, "sites": [["Te", "4a", 0.0299, 0.0299, 0], ["O", "8b", 0.1388, 0.262, 0.184]], "relaxed_in": "r²SCAN", "starting_structure": "a measured one from the Crystallography Open Database"}, "values": {"band_gap_by_G₀W₀_from_r²SCAN_in_eV": 4.58, "least_direct_gap_by_G₀W₀_from_r²SCAN_in_eV": 4.66, "excess_of_the_least_direct_gap_over_the_band_gap_by_G₀W₀_from_r²SCAN_in_eV": 0.07}, "notes_on_the_results": {"notes": ["Band gap by G₀W₀: 4.58 eV, indirect, from a point near k = (0.36, 0, 0) to a point near k = (0.25, 0.25, 0). The least direct gap is 4.66 eV, at a point near k = (0.24, 0.24, 0). Here k is in the reciprocal axes of the conventional cell.", "In r²SCAN, G₀W₀'s two edge states lie 3.43 eV apart. With bare exact exchange in place of r²SCAN's exchange and correlation they would lie 10.9 eV apart, so screening takes back 6.3 eV. The quasiparticles' weights Z are 0.77 at the top and 0.81 at the bottom.", "Convergence: 32 k-points, with the screening and the empty bands cut off at 100 eV, give an unconverged 4.31 eV. Extrapolating the mesh, from 16 and 32 points, changes that by +0.01 eV. Extrapolating the basis, by runs with harder PAW files and cutoffs of up to 260 eV on a coarser mesh, and by a remainder that is fitted to higher cutoffs in small cells, changes it by +0.26 eV. An edge lies between the mesh's points, where the correction is interpolated. The numerical error is about ±0.07 eV, mostly from the basis.", "Spin–orbit coupling narrows r²SCAN's gap by 0.09 eV, and with its effect on each edge G₀W₀ would give about 4.49 eV."], "on_the_method": {"caveats": ["An edge lies between the mesh's points, where the correction is interpolated. The numerical error is about ±0.07 eV, mostly from the basis."], "uncertainty_of_the_calculation": {"band gap": "0.07 eV"}}}, "run_times": {"this_calculation": ["G₀W₀@r²SCAN quasiparticle energies with their ground state, 6 runs (12 atoms): from 7 s (4 k-points, 467 bands, 100 eV screening cutoff) to 49 s (4 k-points, 1,777 bands, 260 eV screening cutoff) on 4 vCPUs (AMD EPYC), summing to 2.4 min.", "r²SCAN single point with band energies, 2 runs (12 atoms, 75 k-points): 4 s (bands at 5 k-points) and 5 s (bands at 3 k-points) on 4 vCPUs (AMD EPYC).", "r²SCAN+SOC single point with band energies (12 atoms, 75 k-points, with a search for the band edges over many further k-points): 7 s on 16 vCPUs (AMD EPYC).", "Together these used 12 vCPU-minutes."]}}